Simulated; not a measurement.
{"formula": "Ag2In2SeS3", "space_group": "C2", "property": "Seebeck coefficient against doping and temperature", "of": {"carriers": "holes"}, "method": {"name": "Boltzmann equation at a constant relaxation time, on HSE06's bands with spin–orbit coupling, as our own script fitted them to its levels and r²SCAN's", "program": "The DFT code and BoltzTraP2 26.3.1", "known_error": "In our tests on 16 doped crystals with gaps under 1 eV in r²SCAN, it missed 66 measured coefficients by 20 μV/K in the median, and nine in ten by under 70."}, "notes": ["BoltzTraP2 interpolated the bands from 358 k-points that symmetry leaves distinct, and misses further points near the edges by about 1 meV.", "Each mass is that of one parabolic band with as many holes and the same conductivity or Seebeck coefficient.", "The values without an axis are for grains of all orientations side by side. In so low a symmetry the axes are the conductivity's principal ones, which are found anew at each doping and temperature.", "While one sign of carrier conducts, the coefficient depends on how the relaxation time changes with energy, and not on its length. The second set of values has scattering in proportion to the density of states, which in doped crystals missed measurements by more, nearly always falling short, and sometimes had the wrong sign.", "Doping only moves the Fermi level in the static crystal's bands, which is crude at 10²¹ per cm³. Phonon drag and polarons are left out, and whether the crystal can be so doped or so heated isn't calculated.", "The remaining notes are on the crystal's structure and ground state.", "r²SCAN+rVV10 puts Cu's and Ag's filled d levels too high, so such a compound's gap is typically 0.6 to 1.1 eV too narrow, and can close."], "values": {"net_doping_per_cm3": [1e+18, 1e+19, 1e+20, 1e+21], "seebeck_coefficient_microvolt_per_K": {"300 K": [474, 285, 143, 64], "600 K": [627, 431, 251, 117], "900 K": [710, 513, 321, 156]}, "seebeck_coefficient_with_scattering_by_density_of_states_microvolt_per_K": {"300 K": [371, 183, 55, 15], "600 K": [502, 307, 135, 36], "900 K": [574, 389, 202, 65]}, "seebeck_coefficient_by_axis_microvolt_per_K": {"best conducting": {"300 K": [447, 258, 125, 61], "600 K": [602, 407, 232, 111], "900 K": [693, 496, 306, 149]}, "second": {"300 K": [507, 316, 157, 60], "600 K": [642, 445, 258, 115], "900 K": [716, 519, 325, 157]}, "third": {"300 K": [498, 308, 156, 70], "600 K": [649, 452, 269, 125], "900 K": [725, 528, 334, 162]}}, "conductivity_over_relaxation_time_1e18_per_ohm_m_s": {"300 K": [0.04, 0.38, 3.2, 25], "600 K": [0.03, 0.3, 2.8, 23], "900 K": [0.025, 0.25, 2.4, 21]}, "conductivity_over_relaxation_time_by_axis_1e18_per_ohm_m_s": {"best conducting": {"300 K": [0.062, 0.58, 4.1, 26], "600 K": [0.038, 0.37, 3.4, 24], "900 K": [0.028, 0.28, 2.7, 21]}, "second": {"300 K": [0.03, 0.3, 3.0, 25], "600 K": [0.028, 0.28, 2.7, 23], "900 K": [0.024, 0.24, 2.4, 20]}, "third": {"300 K": [0.027, 0.27, 2.5, 24], "600 K": [0.025, 0.25, 2.4, 22], "900 K": [0.022, 0.22, 2.2, 20]}}, "undoped_seebeck_coefficient_microvolt_per_K": {"900 K": -550}, "undoped_seebeck_coefficient_with_scattering_by_density_of_states_microvolt_per_K": {"900 K": -756}, "undoped_seebeck_coefficient_by_axis_microvolt_per_K": {"best conducting": {"900 K": -533}, "second": {"900 K": -560}, "third": {"900 K": -558}}, "undoped_conductivity_over_relaxation_time_1e18_per_ohm_m_s": {"900 K": 0.0012}, "undoped_conductivity_over_relaxation_time_by_axis_1e18_per_ohm_m_s": {"best conducting": {"900 K": 0.0012}, "second": {"900 K": 0.0012}, "third": {"900 K": 0.0011}}, "undoped_carriers_of_each_sign_per_cm3": {"900 K": 6700000000000000.0}, "fermi_level_below_the_valence_band_top_eV": {"300 K": [-0.07, -0.01, 0.07, 0.23], "600 K": [-0.22, -0.1, 0.03, 0.21], "900 K": [-0.41, -0.23, -0.05, 0.17]}, "conductivity_mass_in_electron_masses": {"300 K": [0.71, 0.73, 0.87, 1.1], "600 K": [0.93, 0.94, 0.99, 1.2], "900 K": [1.1, 1.1, 1.2, 1.4]}, "seebeck_mass_in_electron_masses": {"300 K": [0.86, 0.9, 1.2, 2.2], "600 K": [1.4, 1.4, 1.6, 2.2], "900 K": [1.8, 1.8, 1.9, 2.2]}, "highest_power_factor_over_relaxation_time_1e10_W_per_m_K2_s": {"300 K": 10, "600 K": 32, "900 K": 50}, "doping_at_that_power_factor_per_cm3": {"300 K": 1e+21, "600 K": 1e+21, "900 K": 1e+21}, "seebeck_coefficient_at_that_power_factor_microvolt_per_K": {"300 K": 64, "600 K": 117, "900 K": 156}, "with_a_coefficient_of_at_least_100_microvolt_per_K": {"highest_power_factor_over_relaxation_time_1e10_W_per_m_K2_s": {"300 K": 8.5}, "doping_at_that_power_factor_per_cm3": {"300 K": 3e+20}, "seebeck_coefficient_at_that_power_factor_microvolt_per_K": {"300 K": 100}}, "gap_of_these_bands_eV": 1.36}, "structure": {"cell": {"a": 12.827, "b": 5.879, "c": 5.974, "beta": 117.4}, "sites": [["Ag", "4c", 0.1346, 0, 0.8647], ["In", "4c", 0.1251, 0.4866, 0.377], ["Se", "2a", 0, 0.7459, 0], ["S", "2b", 0, 0.2502, 0.5], ["S", "4c", 0.2479, 0.2338, 0.2631]], "relaxed_in": "r²SCAN+rVV10", "starting_structure": "a calculated one from the Open Quantum Materials Database"}, "ground_state": {"method": "r²SCAN+rVV10", "program": "dft", "energy_above_hull_meV_per_atom": 7, "magnetic_order": "none"}, "notes_on_the_results": {"notes": ["The bands are r²SCAN's, corrected by a fit to HSE06's own levels at 53 k-points. Near the edges the fit misses a point that is left out of it by about 3 meV, on average.", "The bands have a gap of 1.36 eV, against a gap of 0.73 eV in r²SCAN with spin–orbit coupling.", "Within 0.3 eV of their top, the valence bands have maxima at Γ (one valley), at Γ (one valley, 0.15 eV lower) and at Γ (one valley, 0.24 eV lower).", "The undoped values hang on the gap, and the coefficient above all on the assumption that electrons and holes have the same relaxation time. At 900 K they hold only for a perfect crystal, since a real one's defects can outnumber so few carriers. At 300 and 600 K the gap is too wide for the sums to give them.", "The highest power factor is sought among the dopings of 10¹⁷ to 10²¹ per cm³ that give the coefficient the carriers' own sign, and leave the Fermi level within 0.5 eV of the gap. At 300, 600 and 900 K it is still rising at one of those limits. At 300 K its coefficient is under 100 μV/K in size, so the carriers' own conduction of heat would leave a poor thermoelectric."]}, "run_times": {"this_property": ["r²SCAN single point, 2 runs (8 atoms): 11 s (48 k-points) and 28 s (200 k-points) on 4 vCPUs (AMD EPYC).", "r²SCAN single point with band energies (8 atoms, 128 k-points, bands at 194 k-points): 14 s on 16 vCPUs (AMD EPYC).", "r²SCAN single point with band energies (8 atoms, 128 k-points, bands at 5 k-points): 16 s on 4 vCPUs (AMD EPYC).", "r²SCAN+SOC single point with band energies, 5 runs (8 atoms, 96 k-points): from 14 s (bands at 7 k-points) to 45 s (bands at 146 k-points) on 16 vCPUs (AMD EPYC), summing to 2.6 min.", "Gaussian-process model of a hybrid's correction to the bands, 3 runs: 2 s each on 4 vCPUs (AMD EPYC), summing to 6 s.", "HSE06+SOC single point with band energies, 2 runs (8 atoms, 16 k-points, light settings): 3.1 min (bands at 20 k-points) and 3.9 min (bands at 26 k-points) on 16 vCPUs (AMD EPYC).", "BoltzTraP2, band interpolation and Boltzmann transport (8 atoms, 10 bands, 358 irreducible k-points): 20 s on 4 vCPUs (AMD EPYC).", "BoltzTraP2, band interpolation and search for valleys (8 atoms, 10 bands, 358 irreducible k-points): 19 s on 4 vCPUs (AMD EPYC).", "Together these used 2.7 vCPU-hours."]}}